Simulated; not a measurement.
{"formula": "Sr2BiAlO6", "space_group": "I4/m", "property": "relaxed structure and formation energy", "method": {"name": "r²SCAN", "program": "dft", "known_error": "On oxides and halides in our tests, it missed measured formation enthalpies by 0.07 eV per atom and volumes by 1% on average. Its competing phases and elements may have used any of our builds. Put on one zero, their energies agreed within 0.13 meV per atom in nine of ten, but about one magnetic run in fifty ended in another state."}, "notes": ["A learned potential took the relaxation's first steps, and DFT finished it. No distortion of lower symmetry was looked for, except any that an order of spins or orbitals brings, so the crystal may be unstable against one.", "The values with spin–orbit coupling rest on a further run, with no atom moved. All the others leave it out. In our tests on four compounds of Pb, formation energies lay 0.12 eV per atom below measured enthalpies on average without the coupling, and 0.03 below with it.", "The hull is built from a list of measured and predicted phases of these elements, in the same method. Most of those were relaxed by a learned potential and then loosely by DFT, which in a few left the potential's cell as it was.", "Without spin–orbit coupling, which lowers free atoms of Tl, Pb, Bi and Po, the cohesive energy is too high.", "A label such as O1 counts that element's sites, in the structure's order.", "The formation energy is relative to fcc Sr (ferromagnetic in r²SCAN, unlike the real metal; the moments lower that metal by about 8 meV per Sr atom), rhombohedral Bi, fcc Al and O₂ molecules.", "The gap in r²SCAN is typically 20 to 30% too narrow, by our tests."], "values": {"formation_energy_eV_per_atom": -2.483, "energy_above_hull_meV_per_atom": 23, "cohesive_energy_eV_per_atom": 5.13, "band_gap_eV": 1.39, "gap_is_direct": true, "least_direct_gap_eV": 1.39, "density_g_per_cm3": 6.73, "volume_Å3_per_atom": 12.52, "magnetic_order": "none", "formation_energy_with_spin_orbit_eV_per_atom": -2.436, "band_gap_with_spin_orbit_eV": 1.42, "least_direct_gap_with_spin_orbit_eV": 1.42, "dimensions_of_bonding": 3, "is_polar": false, "nearest_neighbours_Å": {"Al–O": 1.91, "Bi–O": 2.08, "Sr–O": 2.6}, "neighbours": {"Sr": "12 O (4 at 2.60, 4 at 2.79 and 4 at 3.07 Å) [distorted SrO₁₂ cuboctahedron]", "Bi": "6 O (4 at 2.08 and 2 at 2.09 Å) [BiO₆ octahedron]", "Al": "6 O (4 at 1.91 and 2 at 1.94 Å) [AlO₆ octahedron]", "O1": "1 Al at 1.94 Å, 1 Bi at 2.09 Å (Al–O–Bi 180°) and 4 Sr at 2.79 Å", "O2": "1 Al at 1.91 Å, 1 Bi at 2.08 Å (Al–O–Bi 161°) and 4 Sr (2 at 2.60 and 2 at 3.07 Å)"}, "shortest_distances_of_other_pairs_Å": {"Sr–Bi": 3.44, "Sr–Al": 3.44, "Sr–Sr": 3.94, "Bi–Al": 3.94}, "lowest_mixture_of_other_formulas": [{"formula": "Sr4Bi2O9", "space_group": "P2_1/c", "share_of_atoms": 0.375, "formation_energy_eV_per_atom": -2.206, "structure_is_by_analogy": true}, {"formula": "SrAl2O4", "space_group": "P2_1", "share_of_atoms": 0.35, "formation_energy_eV_per_atom": -3.323, "structure_is_from": "the Materials Project"}, {"formula": "Sr2Bi2O7", "space_group": "Imma", "share_of_atoms": 0.275, "formation_energy_eV_per_atom": -1.875, "structure_is_by_analogy": true}], "energy_above_that_mixture_meV_per_atom": 23}, "structure": {"cell": {"a": 5.571, "c": 8.066}, "sites": [["Sr", "4d", 0, 0.5, 0.25], ["Bi", "2a", 0, 0, 0], ["Al", "2b", 0, 0, 0.5], ["O", "4e", 0, 0, 0.259], ["O", "8h", 0.2181, 0.3038, 0]], "relaxed_in": "r²SCAN", "before_relaxation": {"source": "a calculated one from the Alexandria database", "space_group": "I4/m", "cell": {"a": 5.634, "c": 8.224}, "sites": [["Sr", "4d", 0, 0.5, 0.25], ["Bi", "2a", 0, 0, 0], ["Al", "2b", 0, 0, 0.5], ["O", "4e", 0, 0, 0.2594], ["O", "8h", 0.2137, 0.3123, 0]]}}, "notes_on_the_results": {"notes": ["Through its 12 O, Sr shares faces with 6 Sr, 4 Bi and 4 Al, and corners with 12 Sr. Through its 6 O, Bi shares faces with 8 Sr, and corners with 6 Al. Through its 6 O, Al shares faces with 8 Sr, and corners with 6 Bi.", "Another structure of this formula, one from the Materials Project in space group Fm-3m, lies 13 meV per atom above the crystal.", "No moments survive from a start with parallel spins.", "The band gap is direct, at Γ. The valence bands are as high at a point near k = (0.17, 0.17, 0), to within 0.01 eV. Here k is in the reciprocal axes of the conventional cell."]}, "run_times": {"relaxation_and_ground_state": ["The learned potential PET-MAD, first guess at the structure, which DFT may not use (10 atoms): 12 s on 4 vCPUs (Intel Xeon).", "r²SCAN single point, 3 runs (10 atoms): from 5 s (4×4×4 k-mesh) to 9 s (300 k-points) on 4 vCPUs (AMD EPYC), summing to 20 s.", "r²SCAN relaxation (10 atoms, 4×4×4 k-mesh, 4 steps): 7 s on 4 vCPUs (AMD EPYC).", "r²SCAN single point with band energies, 2 runs (10 atoms, 4×4×4 k-mesh): 6 s (bands at 28 k-points) and 9 s (bands at 81 k-points) on 4 vCPUs (AMD EPYC).", "r²SCAN+SOC single point with band energies (10 atoms, 4×4×4 k-mesh, bands at 9 k-points): 12 s on 4 vCPUs (AMD EPYC).", "Together these used 4.4 vCPU-minutes."]}}